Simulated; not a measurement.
{"formula": "Ba2MgGa3Ge4", "space_group": "P-4m2", "property": "relaxed structure and formation energy", "method": {"name": "r²SCAN", "program": "dft", "known_error": "On alloys and other crystals with few anions or none in our tests, it missed measured formation enthalpies by 0.05 eV per atom and volumes by 1.5% on average. Its competing phases and elements may have used any of our builds. Put on one zero, their energies agreed within 0.13 meV per atom in nine of ten, but about one magnetic run in fifty ended in another state."}, "notes": ["A learned potential took the relaxation's first steps, and DFT finished it. No distortion of lower symmetry was looked for, except any that an order of spins or orbitals brings, so the crystal may be unstable against one.", "The hull is built from a list of measured and predicted phases of these elements, in the same method. Most of those were relaxed by a learned potential and then loosely by DFT, which in a few left the potential's cell as it was.", "The states at the Fermi level are averaged over about 0.1 eV.", "A label such as Ga1 counts that element's sites, in the structure's order.", "The formation energy is relative to bcc Ba, hcp Mg, α-Ga and diamond Ge.", "Our list of phases has no other structure of this formula, so none was compared."], "structure": {"cell": {"a": 4.775, "c": 10.26}, "sites": [["Ba", "2g", 0, 0.5, 0.2586], ["Mg", "1a", 0, 0, 0], ["Ga", "1b", 0.5, 0.5, 0], ["Ga", "2g", 0, 0.5, 0.6167], ["Ge", "1c", 0.5, 0.5, 0.5], ["Ge", "1d", 0, 0, 0.5], ["Ge", "2g", 0, 0.5, 0.8681]], "relaxed_in": "r²SCAN", "before_relaxation": {"source": "a calculated one from the Alexandria database", "space_group": "P-4m2", "cell": {"a": 4.813, "c": 10.395}, "sites": [["Ba", "2g", 0, 0.5, 0.2589], ["Mg", "1a", 0, 0, 0], ["Ga", "1b", 0.5, 0.5, 0], ["Ga", "2g", 0, 0.5, 0.6169], ["Ge", "1c", 0.5, 0.5, 0.5], ["Ge", "1d", 0, 0, 0.5], ["Ge", "2g", 0, 0.5, 0.8679]]}}, "values": {"formation_energy_eV_per_atom": -0.44, "energy_above_hull_meV_per_atom": 67, "cohesive_energy_eV_per_atom": 3.42, "band_gap_eV": 0.0, "states_at_fermi_level_per_eV_per_atom": 0.26, "unenhanced_sommerfeld_coefficient_mJ_per_K2_per_mol_of_atoms": 0.61, "density_g_per_cm3": 5.67, "volume_Å3_per_atom": 23.39, "magnetic_order": "none", "dimensions_of_bonding": 3, "is_polar": false, "nearest_neighbours_Å": {"Ga–Ge": 2.58, "Mg–Ge": 2.74, "Ba–Ge": 3.44}, "neighbours": {"Ba": "8 Ge (4 at 3.44 and 4 at 3.62 Å), 2 Mg at 3.57 Å and 7 Ga (2 at 3.57, 4 at 3.61 and 1 at 3.67 Å) [1 more Ge at 4.01 Å]", "Mg": "4 Ge at 2.74 Å, 4 Ga at 3.38 Å and 4 Ba at 3.57 Å", "Ga1": "4 Ge at 2.74 Å, 4 Mg at 3.38 Å and 4 Ba at 3.57 Å", "Ga2": "5 Ge (1 at 2.58 and 4 at 2.67 Å) and 5 Ba (4 at 3.61 and 1 at 3.67 Å)", "Ge1 and Ge2": "4 Ga at 2.67 Å, 4 Ge at 3.38 Å and 4 Ba at 3.44 Å", "Ge3": "3 Ga (1 at 2.58 and 2 at 2.74 Å), 2 Mg at 2.74 Å and 4 Ba at 3.62 Å [1 more Ba at 4.01 Å]"}, "lowest_mixture_of_other_formulas": [{"formula": "BaGa2Ge2", "space_group": "Pnma", "share_of_atoms": 0.75, "formation_energy_eV_per_atom": -0.49, "structure_is_by_analogy": true}, {"formula": "BaMg2Ge2", "space_group": "I4/mmm", "share_of_atoms": 0.25, "formation_energy_eV_per_atom": -0.556, "structure_is_from": "the Materials Project"}], "energy_above_that_mixture_meV_per_atom": 67}, "notes_on_the_results": {"notes": ["No moments survive from a start with parallel spins."]}, "run_times": {"relaxation_and_ground_state": ["The learned potential PET-MAD, first guess at the structure, which DFT may not use (10 atoms): 14 s on 4 vCPUs (AMD EPYC).", "r²SCAN single point, 4 runs (10 atoms): from 14 s (144 k-points, light settings) to 23 s (144 k-points, spin-polarised, light settings) on 4 vCPUs (AMD EPYC), summing to 75 s.", "r²SCAN relaxation, 2 runs (10 atoms): 15 s (192 k-points, 7 steps) and 17 s (384 k-points, 5 steps) on 16 vCPUs (AMD EPYC).", "r²SCAN single point with band energies (10 atoms, 192 k-points, bands at 121 k-points): 16 s on 16 vCPUs (AMD EPYC).", "Together these used 19 vCPU-minutes."]}}